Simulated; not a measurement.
{"formula": "Na2GaAlTe4", "space_group": "I-4", "property": "electric field gradients and quadrupole couplings", "method": {"name": "r²SCAN+rVV10", "program": "dft", "known_error": "In our tests on 74 crystals, 83 quadrupole couplings of various elements lay typically 10% from the measured ones, and within 25% four times in five, though small ones can be far off."}, "notes": ["The gradients are for atoms at rest. Vzz is the tensor's principal value of largest size. A coupling is the size of eQVzz/h, for the isotope's tabulated quadrupole moment Q (Stone, IAEA, INDC(NDS)-0833, 2021). A site's number counts its element's sites in the structure's order.", "Spin–orbit coupling is left out, which can move the gradients at and beside Te. In our tests it moved some heavy elements' by next to nothing, and Bi's in Bi₂Se₃ by over half.", "The remaining notes are on the crystal's structure and ground state.", "The gap in r²SCAN+rVV10 is typically 20 to 30% too narrow, by our tests.", "With spin–orbit coupling a gap in r²SCAN+rVV10 is usually too narrow, so it needn't be nearer the real one than the gap without."], "caution": "Some of these results are doubtful; see the notes after them.", "values": {"sites": {"Na1": {"Vzz_1e21_V_per_m2": 0.92, "asymmetry": 0.0, "isotope": "23Na", "quadrupole_coupling_size_MHz": 2.32, "highest_NQR_line_MHz": 1.16}, "Na2": {"Vzz_1e21_V_per_m2": 0.99, "asymmetry": 0.0, "isotope": "23Na", "quadrupole_coupling_size_MHz": 2.48, "highest_NQR_line_MHz": 1.24}, "Ga": {"Vzz_1e21_V_per_m2": 2.66, "asymmetry": 0.0, "isotope": "69Ga", "quadrupole_coupling_size_MHz": 11.0, "highest_NQR_line_MHz": 5.5}, "Al": {"Vzz_1e21_V_per_m2": 1.28, "asymmetry": 0.0, "Vzz_axis": "along c", "isotope": "27Al", "quadrupole_coupling_size_MHz": 4.52, "highest_NQR_line_MHz": 1.36}, "Te": {"Vzz_1e21_V_per_m2": -30.4, "asymmetry": 0.97}}}, "structure": {"cell": {"a": 7.18, "c": 10.204}, "sites": [["Na", "2a", 0, 0, 0], ["Na", "2c", 0, 0.5, 0.25], ["Ga", "2b", 0, 0, 0.5], ["Al", "2d", 0, 0.5, 0.75], ["Te", "8g", 0.196, 0.2487, 0.627]], "relaxed_in": "r²SCAN+rVV10", "starting_structure": "a calculated one from the Alexandria database"}, "ground_state": {"method": "r²SCAN+rVV10", "program": "dft", "energy_above_hull_meV_per_atom": 15, "magnetic_order": "none"}, "notes_on_the_results": {"notes": ["By Löwdin's projections, Al's p orbital along the axis of Vzz holds 0.59 electrons, and the two across it 0.64 each on average. These counts move charge from anions to cations, so they compare only between sites with like neighbours, and to about 0.03 electron. In our tests an imbalance of under 0.2 electron followed the gradient poorly.", "Where the asymmetry is near 1, Vzz's sign and axis say little."]}, "run_times": {"this_property": ["r²SCAN+rVV10 single point with electric field gradients (8 atoms, 144 k-points): 22 s on 4 vCPUs (Intel Xeon).", "r²SCAN+rVV10 single point (8 atoms, 144 k-points): 20 s on 4 vCPUs (Intel Xeon).", "Together these used 2.8 vCPU-minutes."]}}